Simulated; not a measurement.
{"material": "amorphous Mg₂Pr₂O₅ on GaN", "family": "amorphous insulators on GaN and silicon carbide", "design": {"channel": "GaN", "host": "Pr", "guest": "Mg", "share": 0.5, "nitrogen": 0}, "what": "one periodic stack of amorphous Mg₂Pr₂O₅ and GaN(0001), with two interfaces", "formula": "Ga120Mg24Pr24H18N120O69", "method": "Quenched from the melt with the learned potential PET-MAD, and partly relaxed in r²SCAN (our DFT code) with the channel's inner planes held. The barriers use this stack's line-up, HSE06 edges for the channel, and dielectric-dependent PBE0 edges for the vibrating glass. The channel is two mirrored halves, whose backs are capped with hydrogen and face each other across a gap.", "check_against_measurements": {"summary": "Barriers for holes were compared with 18 photoemission values from three groups, mostly of simple oxides on GaN. A change of insulator within one group's values was 0.63 eV off, against 1.03 eV for predicting no change, but among the metal oxides alone it was hardly better than predicting no change. Barriers for electrons failed the same check (1.6 eV off, no better than no change), and oxynitrides, the interface's own dipole and the other properties are unchecked.", "properties": {"barrier for holes": {"bar": "missed, with an error in a change of 0.63 eV, where 0.5 was allowed and predicting no change gives 1.03", "least_change_taken_as_resolved": "0.65 eV"}}, "failed": {"barrier for electrons": "an error in a change of 1.63 eV, against a bar of 0.50 and 1.60 for predicting no change"}}, "known_limit": "Against 12 measured cases on GaN and SiC, ten of this method's conduction edges were within about 0.8 eV, as often high as low. MgO's was about 3 eV too low, and that of an oxide of Al and Ti 1.5 eV too high. So a change in the barrier for electrons between insulators was no better than predicting none. Where our DFT code holds a lanthanide's 4f shell in the core, it uses pslibrary's PAW files with an added f projector. That projector was set by agreement with VASP, so a repeat in VASP isn't wholly independent.", "caveats": ["The learned potential treated Pr as La. DFT has Pr with its 4f shell in the core, so the edges leave out any 4f levels.", "By our own rule, a cell is partly crystallised if its cations' strongest Bragg peak is over half a perfect crystal's. Glassy ones have 0.15 to 0.4 of it, and some lie between.", "The hybrid's gaps of these glasses can miss those of real films by about 2 eV either way. Silica's is 9.9 eV against a measured 8.9 (Afanas'ev and Stesmans, 2000), and MgO's barriers on GaN are 2.3 eV for holes and 0.1 for electrons, against a measured 1.2 and 2.8 (Supardan and colleagues, 2019)."], "against_photoemission": "This very pair wasn't compared. In the check's MgO on GaN, the insulator's conduction edge over the channel's valence edge is 2.91 eV below one group's measured value, and the barrier for holes is 1.12 eV above one group's measured value. This design may miss by another amount.", "quench_ps": 13.8, "partly_crystallised": false, "strongest_bragg_peak_of_the_cations": 0.188, "barriers_ev": {"electrons": 1.413, "holes": 0.594}, "r2scan_gap_at_one_k_point_ev": 1.957, "largest_force_left_ev_angstrom": 0.094, "structure_from_learned_potential": {"lattice_angstrom": [[9.567, 5.524, 0.0], [-9.567, 5.524, 0.0], [0.0, 0.0, 47.38]], "sites_fractional": [["Ga", 0.9974, 0.4955, 0.5924], ["Ga", 0.1689, 0.8336, 0.5935], ["Ga", 0.9962, 0.9971, 0.5922], ["Ga", 0.1708, 0.3359, 0.591], ["Ga", 0.3273, 0.6634, 0.5939], ["Ga", 0.3312, 0.1666, 0.5919], ["Ga", 0.4952, 0.5045, 0.5912], ["Ga", 0.6681, 0.8377, 0.5931], ["Ga", 0.5011, 0.9987, 0.591], ["Ga", 0.6634, 0.3399, 0.5906], ["Ga", 0.8353, 0.6674, 0.5828], ["Ga", 0.8371, 0.1659, 0.5922], ["N", 0.1625, 0.6652, 0.5792], ["N", 0.3342, 0.0015, 0.5789], ["N", 0.1648, 0.164, 0.5786], ["N", 0.3315, 0.5035, 0.5774], ["N", 0.4983, 0.83, 0.5789], ["N", 0.4945, 0.3351, 0.5781], ["N", 0.6681, 0.6698, 0.5787], ["N", 0.8321, 0.9993, 0.578], ["N", 0.6693, 0.1713, 0.5797], ["N", 0.8336, 0.4997, 0.5774], ["N", 0.0034, 0.8344, 0.5782], ["N", 0.0009, 0.3317, 0.5782], ["Ga", 0.1667, 0.6665, 0.538], ["Ga", 0.3335, 0.0003, 0.5375], ["Ga", 0.1667, 0.1667, 0.5374], ["Ga", 0.3325, 0.5008, 0.5369], ["Ga", 0.4992, 0.8321, 0.5377], ["Ga", 0.4986, 0.3332, 0.5371], ["Ga", 0.6645, 0.6673, 0.5364], ["Ga", 0.8331, 1.0, 0.5372], ["Ga", 0.6674, 0.1668, 0.5377], ["Ga", 0.8339, 0.4979, 0.5359], ["Ga", 0.0034, 0.8362, 0.5363], ["Ga", 0.0002, 0.3328, 0.5373], ["N", 0.0, 0.5, 0.5239], ["N", 0.1667, 0.8333, 0.5239], ["N", 0.0, 0.0, 0.5239], ["N", 0.1667, 0.3333, 0.5239], ["N", 0.3333, 0.6667, 0.5239], ["N", 0.3333, 0.1667, 0.5239], ["N", 0.5, 0.5, 0.5239], ["N", 0.6667, 0.8333, 0.5239], ["N", 0.5, 0.0, 0.5239], ["N", 0.6667, 0.3333, 0.5239], ["N", 0.8333, 0.6667, 0.5239], ["N", 0.8333, 0.1667, 0.5239], ["Ga", 0.0, 0.5, 0.4826], ["Ga", 0.1667, 0.8333, 0.4826], ["Ga", 0.0, 0.0, 0.4826], ["Ga", 0.1667, 0.3333, 0.4826], ["Ga", 0.3333, 0.6667, 0.4826], ["Ga", 0.3333, 0.1667, 0.4826], ["Ga", 0.5, 0.5, 0.4826], ["Ga", 0.6667, 0.8333, 0.4826], ["Ga", 0.5, 0.0, 0.4826], ["Ga", 0.6667, 0.3333, 0.4826], ["Ga", 0.8333, 0.6667, 0.4826], ["Ga", 0.8333, 0.1667, 0.4826], ["N", 0.1667, 0.6667, 0.469], ["N", 0.3333, 1.0, 0.469], ["N", 0.1667, 0.1667, 0.469], ["N", 0.3333, 0.5, 0.469], ["N", 0.5, 0.8333, 0.469], ["N", 0.5, 0.3333, 0.469], ["N", 0.6667, 0.6667, 0.469], ["N", 0.8333, 1.0, 0.469], ["N", 0.6667, 0.1667, 0.469], ["N", 0.8333, 0.5, 0.469], ["N", 0.0, 0.8333, 0.469], ["N", 1.0, 0.3333, 0.469], ["Ga", 0.1667, 0.6667, 0.4277], ["Ga", 0.3333, 1.0, 0.4277], ["Ga", 0.1667, 0.1667, 0.4277], ["Ga", 0.3333, 0.5, 0.4277], ["Ga", 0.5, 0.8333, 0.4277], ["Ga", 0.5, 0.3333, 0.4277], ["Ga", 0.6667, 0.6667, 0.4277], ["Ga", 0.8333, 1.0, 0.4277], ["Ga", 0.6667, 0.1667, 0.4277], ["Ga", 0.8333, 0.5, 0.4277], ["Ga", 0.0, 0.8333, 0.4277], ["Ga", 1.0, 0.3333, 0.4277], ["N", 0.0, 0.5, 0.4142], ["N", 0.1667, 0.8333, 0.4142], ["N", 0.0, 0.0, 0.4142], ["N", 0.1667, 0.3333, 0.4142], ["N", 0.3333, 0.6667, 0.4142], ["N", 0.3333, 0.1667, 0.4142], ["N", 0.5, 0.5, 0.4142], ["N", 0.6667, 0.8333, 0.4142], ["N", 0.5, 0.0, 0.4142], ["N", 0.6667, 0.3333, 0.4142], ["N", 0.8333, 0.6667, 0.4142], ["N", 0.8333, 0.1667, 0.4142], ["Ga", 0.0, 0.5, 0.3729], ["Ga", 0.1667, 0.8333, 0.3729], ["Ga", 0.0, 0.0, 0.3729], ["Ga", 0.1667, 0.3333, 0.3729], ["Ga", 0.3333, 0.6667, 0.3729], ["Ga", 0.3333, 0.1667, 0.3729], ["Ga", 0.5, 0.5, 0.3729], ["Ga", 0.6667, 0.8333, 0.3729], ["Ga", 0.5, 0.0, 0.3729], ["Ga", 0.6667, 0.3333, 0.3729], ["Ga", 0.8333, 0.6667, 0.3729], ["Ga", 0.8333, 0.1667, 0.3729], ["N", 0.1667, 0.6667, 0.3594], ["N", 0.3333, 1.0, 0.3594], ["N", 0.1667, 0.1667, 0.3594], ["N", 0.3333, 0.5, 0.3594], ["N", 0.5, 0.8333, 0.3594], ["N", 0.5, 0.3333, 0.3594], ["N", 0.6667, 0.6667, 0.3594], ["N", 0.8333, 1.0, 0.3594], ["N", 0.6667, 0.1667, 0.3594], ["N", 0.8333, 0.5, 0.3594], ["N", 0.0, 0.8333, 0.3594], ["N", 1.0, 0.3333, 0.3594], ["H", 0.3333, 1.0, 0.3379], ["H", 0.1667, 0.1667, 0.3379], ["H", 0.3333, 0.5, 0.3379], ["H", 0.5, 0.8333, 0.3379], ["H", 0.6667, 0.6667, 0.3379], ["H", 0.6667, 0.1667, 0.3379], ["H", 0.8333, 0.5, 0.3379], ["H", 0.0, 0.8333, 0.3379], ["H", 1.0, 0.3333, 0.3379], ["Ga", 0.0019, 0.5096, 1.0], ["Ga", 0.1756, 0.8379, 0.9998], ["Ga", 0.0023, 0.9991, 0.9966], ["Ga", 0.1634, 0.3323, 0.9988], ["Ga", 0.3361, 0.6657, 0.0004], ["Ga", 0.332, 0.1746, 0.9986], ["Ga", 0.501, 0.501, 0.0], ["Ga", 0.6698, 0.8336, 0.0004], ["Ga", 0.5113, 0.0018, 0.9996], ["Ga", 0.6693, 0.3343, 0.9997], ["Ga", 0.8283, 0.666, 0.0013], ["Ga", 0.8362, 0.1665, 0.0086], ["N", 0.1719, 0.6699, 0.014], ["N", 0.3425, 0.0077, 0.0116], ["N", 0.1624, 0.1665, 0.0129], ["N", 0.3309, 0.4966, 0.0133], ["N", 0.5018, 0.8333, 0.0138], ["N", 0.502, 0.3338, 0.0133], ["N", 0.665, 0.6673, 0.0147], ["N", 0.8385, 0.0005, 0.0139], ["N", 0.6702, 0.1692, 0.0145], ["N", 0.8333, 0.5009, 0.0141], ["N", 0.0032, 0.834, 0.0123], ["N", 0.0005, 0.339, 0.0131], ["Ga", 0.1678, 0.6676, 0.055], ["Ga", 0.3346, 0.0015, 0.054], ["Ga", 0.1659, 0.1662, 0.0542], ["Ga", 0.3334, 0.4996, 0.0546], ["Ga", 0.5, 0.8331, 0.0548], ["Ga", 0.4999, 0.3333, 0.0545], ["Ga", 0.6661, 0.6661, 0.0553], ["Ga", 0.8344, 0.9976, 0.0556], ["Ga", 0.665, 0.1671, 0.056], ["Ga", 0.8332, 0.5, 0.055], ["Ga", 0.0007, 0.8338, 0.0541], ["Ga", 0.0028, 0.3365, 0.0556], ["N", 0.0, 0.5, 0.0683], ["N", 0.1667, 0.8333, 0.0683], ["N", 0.0, 0.0, 0.0683], ["N", 0.1667, 0.3333, 0.0683], ["N", 0.3333, 0.6667, 0.0683], ["N", 0.3333, 0.1667, 0.0683], ["N", 0.5, 0.5, 0.0683], ["N", 0.6667, 0.8333, 0.0683], ["N", 0.5, 0.0, 0.0683], ["N", 0.6667, 0.3333, 0.0683], ["N", 0.8333, 0.6667, 0.0683], ["N", 0.8333, 0.1667, 0.0683], ["Ga", 0.0, 0.5, 0.1096], ["Ga", 0.1667, 0.8333, 0.1096], ["Ga", 0.0, 0.0, 0.1096], ["Ga", 0.1667, 0.3333, 0.1096], ["Ga", 0.3333, 0.6667, 0.1096], ["Ga", 0.3333, 0.1667, 0.1096], ["Ga", 0.5, 0.5, 0.1096], ["Ga", 0.6667, 0.8333, 0.1096], ["Ga", 0.5, 0.0, 0.1096], ["Ga", 0.6667, 0.3333, 0.1096], ["Ga", 0.8333, 0.6667, 0.1096], ["Ga", 0.8333, 0.1667, 0.1096], ["N", 0.1667, 0.6667, 0.1231], ["N", 0.3333, 1.0, 0.1231], ["N", 0.1667, 0.1667, 0.1231], ["N", 0.3333, 0.5, 0.1231], ["N", 0.5, 0.8333, 0.1231], ["N", 0.5, 0.3333, 0.1231], ["N", 0.6667, 0.6667, 0.1231], ["N", 0.8333, 1.0, 0.1231], ["N", 0.6667, 0.1667, 0.1231], ["N", 0.8333, 0.5, 0.1231], ["N", 0.0, 0.8333, 0.1231], ["N", 1.0, 0.3333, 0.1231], ["Ga", 0.1667, 0.6667, 0.1644], ["Ga", 0.3333, 1.0, 0.1644], ["Ga", 0.1667, 0.1667, 0.1644], ["Ga", 0.3333, 0.5, 0.1644], ["Ga", 0.5, 0.8333, 0.1644], ["Ga", 0.5, 0.3333, 0.1644], ["Ga", 0.6667, 0.6667, 0.1644], ["Ga", 0.8333, 1.0, 0.1644], ["Ga", 0.6667, 0.1667, 0.1644], ["Ga", 0.8333, 0.5, 0.1644], ["Ga", 0.0, 0.8333, 0.1644], ["Ga", 1.0, 0.3333, 0.1644], ["N", 0.0, 0.5, 0.178], ["N", 0.1667, 0.8333, 0.178], ["N", 0.0, 0.0, 0.178], ["N", 0.1667, 0.3333, 0.178], ["N", 0.3333, 0.6667, 0.178], ["N", 0.3333, 0.1667, 0.178], ["N", 0.5, 0.5, 0.178], ["N", 0.6667, 0.8333, 0.178], ["N", 0.5, 0.0, 0.178], ["N", 0.6667, 0.3333, 0.178], ["N", 0.8333, 0.6667, 0.178], ["N", 0.8333, 0.1667, 0.178], ["Ga", 0.0, 0.5, 0.2193], ["Ga", 0.1667, 0.8333, 0.2193], ["Ga", 0.0, 0.0, 0.2193], ["Ga", 0.1667, 0.3333, 0.2193], ["Ga", 0.3333, 0.6667, 0.2193], ["Ga", 0.3333, 0.1667, 0.2193], ["Ga", 0.5, 0.5, 0.2193], ["Ga", 0.6667, 0.8333, 0.2193], ["Ga", 0.5, 0.0, 0.2193], ["Ga", 0.6667, 0.3333, 0.2193], ["Ga", 0.8333, 0.6667, 0.2193], ["Ga", 0.8333, 0.1667, 0.2193], ["N", 0.1667, 0.6667, 0.2328], ["N", 0.3333, 1.0, 0.2328], ["N", 0.1667, 0.1667, 0.2328], ["N", 0.3333, 0.5, 0.2328], ["N", 0.5, 0.8333, 0.2328], ["N", 0.5, 0.3333, 0.2328], ["N", 0.6667, 0.6667, 0.2328], ["N", 0.8333, 1.0, 0.2328], ["N", 0.6667, 0.1667, 0.2328], ["N", 0.8333, 0.5, 0.2328], ["N", 0.0, 0.8333, 0.2328], ["N", 1.0, 0.3333, 0.2328], ["H", 0.3333, 1.0, 0.2543], ["H", 0.1667, 0.1667, 0.2543], ["H", 0.3333, 0.5, 0.2543], ["H", 0.5, 0.8333, 0.2543], ["H", 0.6667, 0.6667, 0.2543], ["H", 0.6667, 0.1667, 0.2543], ["H", 0.8333, 0.5, 0.2543], ["H", 0.0, 0.8333, 0.2543], ["H", 1.0, 0.3333, 0.2543], ["Mg", 0.8575, 0.0056, 0.6547], ["Pr", 0.8927, 0.0748, 0.7803], ["Pr", 0.8472, 0.1481, 0.8713], ["O", 0.6358, 0.6954, 0.8431], ["Mg", 0.031, 0.4028, 0.939], ["O", 0.1721, 0.06, 0.7216], ["Pr", 0.1843, 0.7228, 0.7647], ["Mg", 0.5937, 0.1082, 0.7141], ["Mg", 0.225, 0.5665, 0.8252], ["Pr", 0.5064, 0.5472, 0.8824], ["O", 0.1864, 0.8324, 0.9606], ["O", 0.7449, 0.6619, 0.7338], ["O", 0.9911, 0.9871, 0.6303], ["O", 0.9046, 0.6701, 0.6751], ["O", 0.8309, 0.6587, 0.8049], ["O", 0.9785, 0.7461, 0.9108], ["Pr", 0.9596, 0.8363, 0.712], ["O", 0.5431, 0.4599, 0.6795], ["O", 0.6749, 0.5244, 0.9063], ["O", 0.1479, 0.3437, 0.9597], ["O", 0.0872, 0.368, 0.8521], ["O", 0.4955, 0.1893, 0.734], ["O", 0.3302, 0.1693, 0.633], ["O", 0.4521, 0.0445, 0.8262], ["Pr", 0.5723, 0.7513, 0.7384], ["O", 0.0172, 0.2387, 0.7383], ["Mg", 0.1945, 0.4973, 0.8832], ["O", 0.0743, 0.5104, 0.7905], ["Pr", 0.5457, 0.4183, 0.7271], ["O", 0.6839, 0.82, 0.7811], ["O", 0.992, 0.9903, 0.9578], ["O", 0.6747, 0.8459, 0.632], ["O", 0.3056, 0.1794, 0.9602], ["Pr", 0.3291, 0.5013, 0.6713], ["Mg", 0.1593, 0.047, 0.764], ["O", 0.9375, 0.0202, 0.8942], ["Mg", 0.2176, 0.6916, 0.94], ["O", 0.3127, 0.4624, 0.8104], ["Pr", 0.6826, 0.2077, 0.6529], ["O", 0.3557, 0.8396, 0.9136], ["Pr", 0.1627, 0.8194, 0.8821], ["Mg", 0.4733, 0.82, 0.8855], ["O", 0.4815, 0.523, 0.7616], ["Mg", 0.9587, 0.2917, 0.7047], ["O", 0.4947, 0.5184, 0.6293], ["O", 0.2845, 0.4161, 0.9066], ["O", 0.6532, 0.3664, 0.6287], ["Mg", 0.8062, 0.7407, 0.7718], ["O", 0.5706, 0.7546, 0.9093], ["O", 0.2679, 0.963, 0.7752], ["Mg", 0.2651, 0.9183, 0.8157], ["Mg", 0.7017, 0.1912, 0.9393], ["Mg", 0.0201, 0.3274, 0.6473], ["O", 0.5239, 0.9367, 0.7342], ["Mg", 0.4876, 0.3535, 0.6445], ["O", 0.3118, 0.3793, 0.715], ["Mg", 0.3455, 0.0052, 0.6471], ["O", 0.6982, 0.0811, 0.7945], ["O", 0.4561, 0.7348, 0.6842], ["O", 0.6821, 0.845, 0.9627], ["O", 0.1022, 0.5583, 0.9092], ["O", 0.1587, 0.1945, 0.7862], ["Mg", 0.1364, 0.204, 0.7118], ["O", 0.5041, 0.9948, 0.6301], ["Mg", 0.1463, 0.154, 0.6449], ["Mg", 0.6496, 0.4794, 0.9469], ["O", 0.958, 0.6281, 0.8556], ["O", 0.3388, 0.6604, 0.8614], ["Pr", 0.868, 0.4688, 0.8169], ["O", 0.3054, 0.763, 0.8067], ["Pr", 0.8046, 0.8236, 0.9269], ["O", 0.4413, 0.3514, 0.8481], ["O", 0.1982, 0.8146, 0.7106], ["O", 0.4518, 0.0588, 0.6823], ["Pr", 0.387, 0.0505, 0.9377], ["O", 0.5596, 0.014, 0.9611], ["O", 0.4995, 0.4966, 0.9616], ["O", 0.6155, 0.9763, 0.8631], ["O", 0.6734, 0.3261, 0.9609], ["O", 0.3496, 0.6617, 0.9608], ["O", 0.3168, 0.6544, 0.7411], ["Pr", 0.5504, 0.5103, 0.8089], ["Pr", 0.1398, 0.1567, 0.9249], ["Pr", 0.2319, 0.4226, 0.7628], ["O", 0.8009, 0.8655, 0.6858], ["Pr", 0.858, 0.4836, 0.8948], ["O", 0.2707, 0.0634, 0.8974], ["Mg", 0.4953, 0.8217, 0.6464], ["O", 0.876, 0.2648, 0.9176], ["O", 0.0176, 0.5423, 0.9615], ["Mg", 0.518, 0.825, 0.9442], ["Pr", 0.5126, 0.1865, 0.8648], ["O", 0.134, 0.9298, 0.8403], ["O", 0.7639, 0.3232, 0.8564], ["O", 0.7684, 0.2292, 0.6963], ["O", 0.8114, 0.6536, 0.9623], ["Mg", 0.9939, 0.7062, 0.9501], ["Mg", 0.3246, 0.03, 0.7155], ["Pr", 0.5539, 0.8676, 0.8209], ["Pr", 0.7147, 0.6695, 0.6578], ["O", 0.0931, 0.4522, 0.6814], ["Mg", 0.337, 0.4861, 0.9463], ["O", 0.182, 0.334, 0.6297], ["Pr", 0.0912, 0.6523, 0.6628], ["O", 0.9626, 0.9135, 0.761], ["O", 0.0325, 0.177, 0.6759], ["O", 0.8459, 0.1603, 0.6318], ["O", 0.9713, 0.4639, 0.6302], ["O", 0.9265, 0.0496, 0.829], ["O", 0.5825, 0.1742, 0.9081], ["Mg", 0.3671, 0.8006, 0.7103], ["O", 0.1812, 0.8455, 0.6319], ["Pr", 0.5331, 0.1339, 0.781], ["Pr", 0.1881, 0.2377, 0.8343], ["Pr", 0.8916, 0.8226, 0.8421], ["O", 0.6415, 0.3658, 0.7928], ["O", 0.3208, 0.6637, 0.6324]]}, "structure_after_r2scan": {"lattice_angstrom": [[9.567, 5.524, 0.0], [-9.567, 5.524, 0.0], [0.0, 0.0, 47.38]], "sites_fractional": [["Ga", 0.9976, 0.4949, 0.5925], ["Ga", 0.1676, 0.8314, 0.5939], ["Ga", 0.998, 0.9975, 0.5925], ["Ga", 0.1728, 0.3362, 0.5918], ["Ga", 0.3265, 0.6622, 0.5953], ["Ga", 0.3324, 0.1652, 0.5927], ["Ga", 0.4977, 0.5066, 0.592], ["Ga", 0.6693, 0.8365, 0.594], ["Ga", 0.5009, 0.9968, 0.591], ["Ga", 0.6638, 0.3376, 0.5915], ["Ga", 0.8348, 0.667, 0.5844], ["Ga", 0.8381, 0.1653, 0.5923], ["N", 0.1632, 0.6643, 0.5793], ["N", 0.3338, 0.9999, 0.5791], ["N", 0.1672, 0.1649, 0.5789], ["N", 0.3329, 0.5039, 0.578], ["N", 0.4986, 0.8281, 0.5794], ["N", 0.4956, 0.3351, 0.5787], ["N", 0.6689, 0.6705, 0.5785], ["N", 0.8328, 0.9985, 0.5783], ["N", 0.6697, 0.1696, 0.5796], ["N", 0.8327, 0.499, 0.5778], ["N", 0.0031, 0.8335, 0.5784], ["N", 0.0025, 0.3313, 0.5784], ["Ga", 0.1671, 0.6665, 0.5382], ["Ga", 0.3333, 0.0003, 0.5378], ["Ga", 0.1671, 0.167, 0.5378], ["Ga", 0.3327, 0.5011, 0.5375], ["Ga", 0.4992, 0.8314, 0.5382], ["Ga", 0.4985, 0.3332, 0.5376], ["Ga", 0.665, 0.6676, 0.5368], ["Ga", 0.8329, 0.9997, 0.5376], ["Ga", 0.6674, 0.1668, 0.5378], ["Ga", 0.8337, 0.4982, 0.5364], ["Ga", 0.0029, 0.8356, 0.5368], ["Ga", 0.0006, 0.3328, 0.5375], ["N", 0.0, 0.5, 0.5239], ["N", 0.1667, 0.8333, 0.5239], ["N", 0.0, 0.0, 0.5239], ["N", 0.1667, 0.3333, 0.5239], ["N", 0.3333, 0.6667, 0.5239], ["N", 0.3333, 0.1667, 0.5239], ["N", 0.5, 0.5, 0.5239], ["N", 0.6667, 0.8333, 0.5239], ["N", 0.5, 0.0, 0.5239], ["N", 0.6667, 0.3333, 0.5239], ["N", 0.8333, 0.6667, 0.5239], ["N", 0.8333, 0.1667, 0.5239], ["Ga", 0.0, 0.5, 0.4826], ["Ga", 0.1667, 0.8333, 0.4826], ["Ga", 0.0, 0.0, 0.4826], ["Ga", 0.1667, 0.3333, 0.4826], ["Ga", 0.3333, 0.6667, 0.4826], ["Ga", 0.3333, 0.1667, 0.4826], ["Ga", 0.5, 0.5, 0.4826], ["Ga", 0.6667, 0.8333, 0.4826], ["Ga", 0.5, 0.0, 0.4826], ["Ga", 0.6667, 0.3333, 0.4826], ["Ga", 0.8333, 0.6667, 0.4826], ["Ga", 0.8333, 0.1667, 0.4826], ["N", 0.1667, 0.6667, 0.469], ["N", 0.3333, 1.0, 0.469], ["N", 0.1667, 0.1667, 0.469], ["N", 0.3333, 0.5, 0.469], ["N", 0.5, 0.8333, 0.469], ["N", 0.5, 0.3333, 0.469], ["N", 0.6667, 0.6667, 0.469], ["N", 0.8333, 1.0, 0.469], ["N", 0.6667, 0.1667, 0.469], ["N", 0.8333, 0.5, 0.469], ["N", 0.0, 0.8333, 0.469], ["N", 1.0, 0.3333, 0.469], ["Ga", 0.1667, 0.6667, 0.4277], ["Ga", 0.3333, 1.0, 0.4277], ["Ga", 0.1667, 0.1667, 0.4277], ["Ga", 0.3333, 0.5, 0.4277], ["Ga", 0.5, 0.8333, 0.4277], ["Ga", 0.5, 0.3333, 0.4277], ["Ga", 0.6667, 0.6667, 0.4277], ["Ga", 0.8333, 1.0, 0.4277], ["Ga", 0.6667, 0.1667, 0.4277], ["Ga", 0.8333, 0.5, 0.4277], ["Ga", 0.0, 0.8333, 0.4277], ["Ga", 1.0, 0.3333, 0.4277], ["N", 0.0, 0.5, 0.4142], ["N", 0.1667, 0.8333, 0.4142], ["N", 0.0, 0.0, 0.4142], ["N", 0.1667, 0.3333, 0.4142], ["N", 0.3333, 0.6667, 0.4142], ["N", 0.3333, 0.1667, 0.4142], ["N", 0.5, 0.5, 0.4142], ["N", 0.6667, 0.8333, 0.4142], ["N", 0.5, 0.0, 0.4142], ["N", 0.6667, 0.3333, 0.4142], ["N", 0.8333, 0.6667, 0.4142], ["N", 0.8333, 0.1667, 0.4142], ["Ga", 0.0, 0.5, 0.3729], ["Ga", 0.1667, 0.8333, 0.3729], ["Ga", 0.0, 0.0, 0.3729], ["Ga", 0.1667, 0.3333, 0.3729], ["Ga", 0.3333, 0.6667, 0.3729], ["Ga", 0.3333, 0.1667, 0.3729], ["Ga", 0.5, 0.5, 0.3729], ["Ga", 0.6667, 0.8333, 0.3729], ["Ga", 0.5, 0.0, 0.3729], ["Ga", 0.6667, 0.3333, 0.3729], ["Ga", 0.8333, 0.6667, 0.3729], ["Ga", 0.8333, 0.1667, 0.3729], ["N", 0.1667, 0.6667, 0.3594], ["N", 0.3333, 1.0, 0.3594], ["N", 0.1667, 0.1667, 0.3594], ["N", 0.3333, 0.5, 0.3594], ["N", 0.5, 0.8333, 0.3594], ["N", 0.5, 0.3333, 0.3594], ["N", 0.6667, 0.6667, 0.3594], ["N", 0.8333, 1.0, 0.3594], ["N", 0.6667, 0.1667, 0.3594], ["N", 0.8333, 0.5, 0.3594], ["N", 0.0, 0.8333, 0.3594], ["N", 1.0, 0.3333, 0.3594], ["H", 0.3333, 1.0, 0.3379], ["H", 0.1667, 0.1667, 0.3379], ["H", 0.3333, 0.5, 0.3379], ["H", 0.5, 0.8333, 0.3379], ["H", 0.6667, 0.6667, 0.3379], ["H", 0.6667, 0.1667, 0.3379], ["H", 0.8333, 0.5, 0.3379], ["H", 0.0, 0.8333, 0.3379], ["H", 1.0, 0.3333, 0.3379], ["Ga", 0.0002, 0.5083, 1.0], ["Ga", 0.1733, 0.8363, 0.9995], ["Ga", 0.0003, 0.997, 0.9963], ["Ga", 0.1612, 0.3304, 0.9985], ["Ga", 0.3339, 0.6647, 0.0001], ["Ga", 0.3301, 0.1722, 0.998], ["Ga", 0.4989, 0.4996, 0.0002], ["Ga", 0.6672, 0.8326, 0.9997], ["Ga", 0.5074, 0.0008, 0.9989], ["Ga", 0.6683, 0.3338, 0.0001], ["Ga", 0.8265, 0.6652, 0.0012], ["Ga", 0.8341, 0.1652, 0.0078], ["N", 0.1703, 0.669, 0.014], ["N", 0.3398, 0.006, 0.0118], ["N", 0.161, 0.1652, 0.0127], ["N", 0.3288, 0.4957, 0.0133], ["N", 0.4999, 0.8329, 0.0135], ["N", 0.4998, 0.3322, 0.0134], ["N", 0.6631, 0.6668, 0.0147], ["N", 0.8365, 0.9991, 0.0136], ["N", 0.6678, 0.167, 0.0143], ["N", 0.8325, 0.5008, 0.0143], ["N", 0.0016, 0.8328, 0.0124], ["N", 0.9988, 0.3375, 0.0131], ["Ga", 0.1678, 0.6677, 0.0547], ["Ga", 0.3343, 0.0014, 0.0536], ["Ga", 0.1657, 0.1661, 0.0538], ["Ga", 0.3329, 0.4994, 0.0543], ["Ga", 0.4997, 0.8332, 0.0544], ["Ga", 0.4993, 0.3329, 0.0543], ["Ga", 0.6659, 0.6663, 0.0551], ["Ga", 0.8343, 0.9975, 0.0551], ["Ga", 0.6647, 0.1667, 0.0556], ["Ga", 0.8332, 0.5003, 0.0549], ["Ga", 0.0006, 0.8336, 0.0539], ["Ga", 0.0024, 0.3362, 0.0552], ["N", 0.0, 0.5, 0.0683], ["N", 0.1667, 0.8333, 0.0683], ["N", 0.0, 0.0, 0.0683], ["N", 0.1667, 0.3333, 0.0683], ["N", 0.3333, 0.6667, 0.0683], ["N", 0.3333, 0.1667, 0.0683], ["N", 0.5, 0.5, 0.0683], ["N", 0.6667, 0.8333, 0.0683], ["N", 0.5, 0.0, 0.0683], ["N", 0.6667, 0.3333, 0.0683], ["N", 0.8333, 0.6667, 0.0683], ["N", 0.8333, 0.1667, 0.0683], ["Ga", 0.0, 0.5, 0.1096], ["Ga", 0.1667, 0.8333, 0.1096], ["Ga", 0.0, 0.0, 0.1096], ["Ga", 0.1667, 0.3333, 0.1096], ["Ga", 0.3333, 0.6667, 0.1096], ["Ga", 0.3333, 0.1667, 0.1096], ["Ga", 0.5, 0.5, 0.1096], ["Ga", 0.6667, 0.8333, 0.1096], ["Ga", 0.5, 0.0, 0.1096], ["Ga", 0.6667, 0.3333, 0.1096], ["Ga", 0.8333, 0.6667, 0.1096], ["Ga", 0.8333, 0.1667, 0.1096], ["N", 0.1667, 0.6667, 0.1231], ["N", 0.3333, 1.0, 0.1231], ["N", 0.1667, 0.1667, 0.1231], ["N", 0.3333, 0.5, 0.1231], ["N", 0.5, 0.8333, 0.1231], ["N", 0.5, 0.3333, 0.1231], ["N", 0.6667, 0.6667, 0.1231], ["N", 0.8333, 1.0, 0.1231], ["N", 0.6667, 0.1667, 0.1231], ["N", 0.8333, 0.5, 0.1231], ["N", 0.0, 0.8333, 0.1231], ["N", 1.0, 0.3333, 0.1231], ["Ga", 0.1667, 0.6667, 0.1644], ["Ga", 0.3333, 1.0, 0.1644], ["Ga", 0.1667, 0.1667, 0.1644], ["Ga", 0.3333, 0.5, 0.1644], ["Ga", 0.5, 0.8333, 0.1644], ["Ga", 0.5, 0.3333, 0.1644], ["Ga", 0.6667, 0.6667, 0.1644], ["Ga", 0.8333, 1.0, 0.1644], ["Ga", 0.6667, 0.1667, 0.1644], ["Ga", 0.8333, 0.5, 0.1644], ["Ga", 0.0, 0.8333, 0.1644], ["Ga", 1.0, 0.3333, 0.1644], ["N", 0.0, 0.5, 0.178], ["N", 0.1667, 0.8333, 0.178], ["N", 0.0, 0.0, 0.178], ["N", 0.1667, 0.3333, 0.178], ["N", 0.3333, 0.6667, 0.178], ["N", 0.3333, 0.1667, 0.178], ["N", 0.5, 0.5, 0.178], ["N", 0.6667, 0.8333, 0.178], ["N", 0.5, 0.0, 0.178], ["N", 0.6667, 0.3333, 0.178], ["N", 0.8333, 0.6667, 0.178], ["N", 0.8333, 0.1667, 0.178], ["Ga", 0.0, 0.5, 0.2193], ["Ga", 0.1667, 0.8333, 0.2193], ["Ga", 0.0, 0.0, 0.2193], ["Ga", 0.1667, 0.3333, 0.2193], ["Ga", 0.3333, 0.6667, 0.2193], ["Ga", 0.3333, 0.1667, 0.2193], ["Ga", 0.5, 0.5, 0.2193], ["Ga", 0.6667, 0.8333, 0.2193], ["Ga", 0.5, 0.0, 0.2193], ["Ga", 0.6667, 0.3333, 0.2193], ["Ga", 0.8333, 0.6667, 0.2193], ["Ga", 0.8333, 0.1667, 0.2193], ["N", 0.1667, 0.6667, 0.2328], ["N", 0.3333, 1.0, 0.2328], ["N", 0.1667, 0.1667, 0.2328], ["N", 0.3333, 0.5, 0.2328], ["N", 0.5, 0.8333, 0.2328], ["N", 0.5, 0.3333, 0.2328], ["N", 0.6667, 0.6667, 0.2328], ["N", 0.8333, 1.0, 0.2328], ["N", 0.6667, 0.1667, 0.2328], ["N", 0.8333, 0.5, 0.2328], ["N", 0.0, 0.8333, 0.2328], ["N", 1.0, 0.3333, 0.2328], ["H", 0.3333, 1.0, 0.2543], ["H", 0.1667, 0.1667, 0.2543], ["H", 0.3333, 0.5, 0.2543], ["H", 0.5, 0.8333, 0.2543], ["H", 0.6667, 0.6667, 0.2543], ["H", 0.6667, 0.1667, 0.2543], ["H", 0.8333, 0.5, 0.2543], ["H", 0.0, 0.8333, 0.2543], ["H", 1.0, 0.3333, 0.2543], ["Mg", 0.8636, 0.0075, 0.6551], ["Pr", 0.8897, 0.0584, 0.7794], ["Pr", 0.8446, 0.138, 0.872], ["O", 0.6224, 0.6829, 0.843], ["Mg", 0.0216, 0.396, 0.9385], ["O", 0.1658, 0.0463, 0.7212], ["Pr", 0.1911, 0.7166, 0.7616], ["Mg", 0.5869, 0.0906, 0.7139], ["Mg", 0.2357, 0.5793, 0.8223], ["Pr", 0.5008, 0.5349, 0.8828], ["O", 0.1825, 0.8278, 0.9606], ["O", 0.7198, 0.6514, 0.73], ["O", 0.9974, 0.9931, 0.6304], ["O", 0.8853, 0.6645, 0.6742], ["O", 0.8064, 0.6366, 0.803], ["O", 0.9695, 0.7333, 0.9104], ["Pr", 0.9548, 0.8295, 0.712], ["O", 0.5167, 0.4423, 0.6807], ["O", 0.6743, 0.5292, 0.907], ["O", 0.1415, 0.3382, 0.9595], ["O", 0.0703, 0.3215, 0.858], ["O", 0.4934, 0.1823, 0.7317], ["O", 0.3323, 0.1644, 0.634], ["O", 0.4523, 0.0335, 0.8236], ["Pr", 0.5518, 0.7378, 0.74], ["O", 0.0078, 0.2269, 0.7392], ["Mg", 0.1827, 0.4826, 0.8826], ["O", 0.0741, 0.5148, 0.791], ["Pr", 0.5238, 0.4045, 0.728], ["O", 0.6839, 0.8186, 0.7806], ["O", 0.9858, 0.9818, 0.9579], ["O", 0.6767, 0.8453, 0.6331], ["O", 0.3003, 0.1708, 0.96], ["Pr", 0.3163, 0.4918, 0.6736], ["Mg", 0.1518, 0.031, 0.7639], ["O", 0.9237, 0.0097, 0.8971], ["Mg", 0.2103, 0.6847, 0.9391], ["O", 0.2946, 0.4445, 0.8123], ["Pr", 0.677, 0.1899, 0.6526], ["O", 0.3462, 0.832, 0.9127], ["Pr", 0.152, 0.8058, 0.8805], ["Mg", 0.4611, 0.8077, 0.8842], ["O", 0.4704, 0.5158, 0.7637], ["Mg", 0.9543, 0.2824, 0.7048], ["O", 0.5042, 0.5242, 0.63], ["O", 0.2825, 0.4125, 0.9068], ["O", 0.6494, 0.3512, 0.6297], ["Mg", 0.7869, 0.721, 0.7695], ["O", 0.5581, 0.7419, 0.9088], ["O", 0.271, 0.956, 0.7722], ["Mg", 0.2666, 0.9071, 0.8132], ["Mg", 0.6892, 0.1901, 0.9384], ["Mg", 0.0201, 0.3287, 0.6474], ["O", 0.4979, 0.923, 0.7364], ["Mg", 0.4899, 0.3547, 0.6444], ["O", 0.2981, 0.3683, 0.7172], ["Mg", 0.3398, 0.9927, 0.6478], ["O", 0.7069, 0.087, 0.7932], ["O", 0.4756, 0.7259, 0.6849], ["O", 0.674, 0.843, 0.9621], ["O", 0.0914, 0.5486, 0.9085], ["O", 0.1505, 0.1795, 0.7855], ["Mg", 0.1285, 0.1913, 0.7129], ["O", 0.5005, 0.9887, 0.6299], ["Mg", 0.1511, 0.1561, 0.6458], ["Mg", 0.6438, 0.4742, 0.9469], ["O", 0.9427, 0.6184, 0.854], ["O", 0.311, 0.6549, 0.8606], ["Pr", 0.8569, 0.4585, 0.8154], ["O", 0.3281, 0.7631, 0.8021], ["Pr", 0.7956, 0.8116, 0.9264], ["O", 0.4329, 0.3355, 0.8492], ["O", 0.1823, 0.7935, 0.7094], ["O", 0.4369, 0.0049, 0.6837], ["Pr", 0.3734, 0.0416, 0.9349], ["O", 0.5475, 0.0115, 0.9603], ["O", 0.493, 0.4903, 0.962], ["O", 0.6037, 0.9734, 0.8642], ["O", 0.6757, 0.3282, 0.9618], ["O", 0.3439, 0.6582, 0.9607], ["O", 0.305, 0.6334, 0.7367], ["Pr", 0.5361, 0.4943, 0.8099], ["Pr", 0.1297, 0.1482, 0.9244], ["Pr", 0.2188, 0.4086, 0.764], ["O", 0.8124, 0.887, 0.6883], ["Pr", 0.8491, 0.4755, 0.8939], ["O", 0.243, 0.0451, 0.8972], ["Mg", 0.4947, 0.8175, 0.6472], ["O", 0.8635, 0.261, 0.9172], ["O", 0.0152, 0.5387, 0.9616], ["Mg", 0.5107, 0.8219, 0.943], ["Pr", 0.5174, 0.1794, 0.862], ["O", 0.1308, 0.9117, 0.8378], ["O", 0.7595, 0.3157, 0.8554], ["O", 0.7614, 0.2101, 0.6962], ["O", 0.8068, 0.6503, 0.9626], ["Mg", 0.9888, 0.7013, 0.9497], ["Mg", 0.3173, 0.0098, 0.7183], ["Pr", 0.5658, 0.8782, 0.82], ["Pr", 0.6862, 0.672, 0.6658], ["O", 0.0847, 0.451, 0.6822], ["Mg", 0.3326, 0.4824, 0.9458], ["O", 0.186, 0.3365, 0.6306], ["Pr", 0.0719, 0.645, 0.6633], ["O", 0.9574, 0.8878, 0.7611], ["O", 0.039, 0.1833, 0.6762], ["O", 0.8476, 0.1603, 0.6319], ["O", 0.9714, 0.4633, 0.6301], ["O", 0.915, 0.0302, 0.8287], ["O", 0.5706, 0.1876, 0.9083], ["Mg", 0.3677, 0.8007, 0.706], ["O", 0.175, 0.8371, 0.6323], ["Pr", 0.5316, 0.1236, 0.7789], ["Pr", 0.1785, 0.2184, 0.8345], ["Pr", 0.8805, 0.8021, 0.8387], ["O", 0.6266, 0.3493, 0.7936], ["O", 0.3184, 0.6623, 0.634]]}, "definitions": "The barrier for holes is the channel's valence edge less the insulator's, and that for electrons is the insulator's conduction edge less the channel's. By our own rule, the glass's valence edge passes over one filled level for every 20 anions, which in oxides usually puts it 0.2 to 0.7 eV under the highest, and with nitrogen can put it further. Its conduction edge passes over up to as many empty levels that are spread over fewer than ten atoms.", "run_times": ["r²SCAN and HSE06 on the channel's crystal in our DFT code (4 atoms): 11 s on 16 vCPUs (Intel Xeon).", "melt, quench and vibrations of the glass with PET-MAD, 6 runs (108 atoms): 841 to 1,004 s each on 4 vCPUs (Intel Xeon).", "r²SCAN relaxation of the glass in our DFT code, 6 runs (108 atoms): 137 to 1,464 s each on 16 vCPUs (AMD EPYC, Intel Xeon).", "levels of the glass in our DFT code, once with HSE06 and twice with dielectric-dependent PBE0, 6 runs (108 atoms): 282 to 1,010 s each on 16 vCPUs (AMD EPYC, Intel Xeon).", "melt and quench of the insulator on the channel with PET-MAD, 10 runs (285 atoms): 1,352 to 2,229 s each on 16 vCPUs (AMD EPYC).", "r²SCAN relaxation of the stack in our DFT code, 10 runs (375 atoms): 516 to 1,928 s each on 16 vCPUs (AMD EPYC, Intel Xeon)."]}